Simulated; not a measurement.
{"formula": "NaSr2BiO", "space_group": "P4/mmm", "property": "spin–orbit splittings at the band edges", "method": {"name": "r²SCAN with spin–orbit coupling", "program": "dft", "known_error": "In our tests on 11 semiconductors with no atom heavier than tellurium, r²SCAN's split-off energies were typically 5% under the measured ones (in Carrier and Wei, arXiv:cond-mat/0403409), while its gaps are usually too narrow, and its spin splittings have had only one test against measurement (Sakano et al., arXiv:1205.3005)."}, "notes": ["The bands, and so the gap, were made self-consistent with spin–orbit coupling, with no atom moved.", "The crystal has an inversion, which with time reversal keeps every level twofold, so no band's spins are split.", "The remaining notes are on the crystal's structure and ground state.", "The ground state's two gaps alone don't show whether spin–orbit coupling has inverted the bands.", "Without spin–orbit coupling, the gap in r²SCAN+rVV10 of a compound of Pb, Bi or Po can be far wider than the real one, as it is in PbTe and Bi₂Te₃.", "With spin–orbit coupling a gap in r²SCAN+rVV10 is usually too narrow, unless the bands are inverted, so it needn't be nearer the real one than the gap without."], "caution": "Some of these results are doubtful; see the notes after them.", "values": {"r²SCAN_gap_without_the_coupling_eV": 0.71, "r²SCAN_gap_with_the_coupling_eV": 0.27, "valence_top_at": "Γ", "conduction_bottom_at": "Γ", "valence_spin_splitting_meV": 0, "valence_spin_splitting_coefficient_α_eV_Å": 0, "conduction_spin_splitting_meV": 0, "conduction_spin_splitting_coefficient_α_eV_Å": 0}, "structure": {"cell": {"a": 5.087, "c": 4.819}, "sites": [["Na", "1a", 0, 0, 0], ["Sr", "2e", 0, 0.5, 0.5], ["Bi", "1c", 0.5, 0.5, 0], ["O", "1b", 0, 0, 0.5]], "relaxed_in": "r²SCAN+rVV10", "starting_structure": "a calculated one from the Alexandria database"}, "ground_state": {"method": "r²SCAN+rVV10", "program": "dft", "energy_above_hull_meV_per_atom": 21, "magnetic_order": "none"}, "notes_on_the_results": {"notes": ["In so narrow a gap the coupling may have inverted the bands, which this calculation doesn't check.", "Without the coupling, the valence edge at Γ has three levels within 302 meV. With it, the second pair of levels there lies 270 meV lower than the first, and the third 1.86 eV lower. The closest fit to one threefold level has a split-off energy of 1.71 eV. That doesn't count as a value, since levels so far apart may be unrelated, and fit by chance.", "Without the coupling, the conduction edge isn't a threefold level that lies clear of the other bands, so it gets no split-off energy."]}, "run_times": {"this_property": ["r²SCAN single point, 2 runs (5 atoms): 3 s (5×5×5 k-mesh) and 5 s (288 k-points) on 4 vCPUs (AMD EPYC).", "r²SCAN single point with band energies, 2 runs (5 atoms, 180 k-points): 4 s (bands at 3 k-points) and 6 s (bands at 113 k-points) on 4 vCPUs (AMD EPYC).", "r²SCAN+SOC single point with band energies (5 atoms, 128 k-points, with a search for the band edges over many further k-points): 5 s on 16 vCPUs (Intel Xeon).", "Together these used 2.5 vCPU-minutes."]}}